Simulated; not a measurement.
{"formula": "ZnGa2S4", "space_group": "P-42m", "property": "point defect", "of": {"defect": "Co on Zn's site"}, "method": {"name": "HSE06 supercell at one k-point, with the atoms held where r²SCAN left them after a search in PBEsol, and corrected for its size", "program": "VASP 6.6.1, with our DFT code for the band gap and the permittivities, and pydefect 0.10.1 for the correction", "known_error": "Twelve levels of V to Ni in five semiconductors, none an oxide or halide, lay 0.2 eV too near the valence band on average and up to 0.75."}, "notes": ["Charges from +3 to −3 were calculated, in a supercell of 56 atoms whose images lie 10.8 Å apart. There, at one mean-value k-point, away from Γ, VASP relaxed 36 defect structures with PBEsol, and then, with r²SCAN, the best at each charge that the defect held. A relaxation stops, often at its first step in the second functional, once it is predicted to gain under 4 meV more in the first or 8 meV in the second, and that gain is counted. One that runs out of steps may have up to 50 meV left. The size correction (after Kumagai and Oba) uses a static permittivity of 8.5 to 9.1 by axis.", "VASP then ran HSE06 on four of the defect's structures and on the perfect cell, with the atoms held. Those are the states that were stable in r²SCAN or might become so, with any other spin that lay lowest in PBEsol but that neither of the two could hold, and the hybrid hasn't tested any other charge. The valence-band top is the perfect cell's highest level, moved by r²SCAN's step from its k-point to the true top, and the gap of 3.2 eV is HSE06's by our DFT code.", "Where Co has a partly filled d or f shell, its levels are less sure, since its structures and spins come from semilocal functionals, and a hybrid too can misplace such a shell.", "Only the nearest neighbours are listed, so longer bonds may be left out.", "The remaining notes are on the crystal's structure and ground state.", "A real form can lie above another if it is made at high pressure or temperature. DFT can also misrank two forms, as r²SCAN puts rutile above anatase, and hcp Co above bcc.", "The gap in r²SCAN is typically 20 to 30% too narrow, by our tests."], "caution": "Some of these results are doubtful; see the notes after them.", "structure": {"cell": {"a": 5.191, "c": 5.387}, "sites": [["Zn", "1a", 0, 0, 0], ["Ga", "2f", 0.5, 0, 0.5], ["S", "4n", 0.2621, 0.2621, 0.2453]], "relaxed_in": "r²SCAN", "starting_structure": "a calculated one from the Materials Project"}, "values": {"host_band_gap_eV": 3.17, "stable_charges": [1, 0, -1], "transition_levels": [{"charges": "+1/0", "above_valence_band_eV": 0.05, "below_conduction_band_eV": 3.12}, {"charges": "0/-1", "above_valence_band_eV": 2.92, "below_conduction_band_eV": 0.25}]}, "ground_state": {"method": "r²SCAN", "program": "our DFT code", "energy_above_hull_meV_per_atom": 9, "magnetic_order": "none"}, "notes_on_the_results": {"notes": ["As the Fermi level rises through the gap, the defect's charge goes from +1 to 0, then −1. (+1/0) lies 0.05 eV above the valence-band top and 3.12 eV below the conduction-band bottom. (0/−1) lies 2.92 eV above the valence-band top and 0.25 eV below the conduction-band bottom.", "Counting from the valence-band top, the study from r²SCAN's energies, in the same gap, has (+1/0) at 0.60 eV; (0/−1) at 2.63 eV.", "At a charge of +1, with four unpaired electrons and 77% of the atoms' spin on one Co, it has 4 S at 2.24 Å, where Zn had 4 S at 2.33 Å. At a charge of 0, with three unpaired electrons and 92% of the atoms' spin on one Co, it has 4 S at 2.28 Å, where Zn had 4 S at 2.33 Å. At a charge of −1, with two unpaired electrons and 96% of the atoms' spin on one Co, it has 4 S at 2.26 to 2.31 Å, where Zn had 4 S at 2.33 Å.", "In HSE06 some of the charge is in a band at a charge of +3, so that state is left out.", "The level (+1/0) lies so near the valence-band top that the charge +1 may not be stable. HSE06 often makes so wide a gap too narrow, by a few tenths of an eV or, in the widest, by over 2 eV, so levels may lie further from one edge or both than is given, and one just inside the true gap may be missed.", "The remaining notes are on the crystal's structure and ground state.", "The crystal lies 9 meV per atom above another structure of this formula, one from the Materials Project in space group I-4."]}, "run_times": {"this_property": ["Our DFT code, r²SCAN single point (7 atoms, 54 k-points): 8 s on 4 vCPUs (Intel Xeon).", "Our DFT code, HSE06 single point with band energies, 2 runs (7 atoms, 54 k-points): 19 s (bands at 1 k-point) and 43 s (bands at 4 k-points) on 16 vCPUs (Intel Xeon).", "Our DFT code, r²SCAN single point with band energies (7 atoms, 128 k-points, bands at 4 k-points): 9 s on 4 vCPUs (Intel Xeon).", "Our DFT code, r²SCAN DFPT Γ-point phonons, permittivity and Born charges with their ground state (7 atoms, 96 k-points, further k-points of its own for the field's response): 44 s on 4 vCPUs (AMD EPYC 9R45).", "pydefect, finite-size charge corrections, 44 runs: 1 to 3 s each on 4 vCPUs, summing to 1.7 min.", "Its runs, timed or not, include those on the perfect crystal, and the semilocal search for the defect's structures."]}}